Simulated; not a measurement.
{"formula": "YFeIn4", "space_group": "Cmcm", "property": "Bader charges", "method": {"name": "r²SCAN, with Bader's analysis of the density", "program": "our DFT code", "known_error": "In our tests on over 100 crystals, our DFT code's and VASP's mean charges of an element differed by 0.01 e in the median, and by about 0.3 e at most, in perchlorates, where our DFT code's match a calculation with all the electrons."}, "notes": ["A Bader charge is not an oxidation state: in a salt it's usually smaller, and in an alloy it also counts how the atoms share the space.", "Our own script averages the atoms' charges, and gives any maximum of the density on a bond between two like atoms of a non-metal or metalloid to those atoms.", "Electrons between the atoms, as in an electride, count as an atom's unless the density has a maximum there.", "The remaining notes are on the crystal's structure and ground state.", "r²SCAN puts the magnetic metals Cr, Fe and Co too low in energy beside many of their compounds, so one that has been made can seem unstable, most of all where that element is among its competing phases.", "r²SCAN can give a metal moments that are too large, or that the real one lacks, and can choose the wrong order."], "values": {"mean_charges_e": {"Y": 1.59, "Fe": -0.38, "In": -0.3}, "mean_basin_volumes_Å3": {"Y": 18.2, "Fe": 16.9, "In": 25.2}}, "structure": {"cell": {"a": 4.347, "b": 16.634, "c": 7.51}, "sites": [["Y", "4c", 0, 0.3718, 0.25], ["Fe", "4c", 0, 0.7285, 0.25], ["In", "4a", 0, 0, 0], ["In", "4c", 0, 0.5687, 0.25], ["In", "8f", 0, 0.1842, 0.0478]], "relaxed_in": "r²SCAN", "starting_structure": "a guess, made by putting other elements into a known structure and scaling its cell"}, "ground_state": {"method": "r²SCAN", "program": "our DFT code", "energy_above_hull_meV_per_atom": 147, "magnetic_order": "antiferromagnetic"}, "run_times": {"this_property": ["Our DFT code, r²SCAN single point with Bader charges (24 atoms, 160 k-points, spin-polarised): 2.4 min on 16 vCPUs (AMD EPYC)."]}}